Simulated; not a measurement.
{"formula": "NpSn2S4", "space_group": "Cmmm", "property": "orbital make-up of the electronic states", "method": {"name": "r²SCAN+rVV10, with Löwdin's projections of the states", "program": "our DFT code", "known_error": "In our tests on 61 crystals, our DFT code and VASP agreed within 0.05 eV on a centre and 1 point on a share nine times in ten, but another choice of orbitals often changes a share by 10 to 60% of itself, and typically moves a centre by 0.1 eV, or by 0.3 for an early metal's d and 0.7 for a metal's p."}, "notes": ["Our DFT code projects the states on free atoms' orbitals, made orthogonal by Löwdin's method, and our own script averages over energy, so counts and shares are approximate.", "A shell's centre is the mean energy of the middle 80% of its filled states, over all its element's atoms, and its marks are the means around their 10% and 90% points. Its count includes its share of the bonds, so a formally empty shell has one too.", "Energies are from the Fermi level, and states are counted down to −12 eV, or −17 for Np 6d, Sn 5s, Sn 5p and S 3p. A shell may have gaps between its marks, so its centre is a mean and needn't be a level. Weight in a distant band can pull a mark far out, and the centre too.", "In reality the 5f states of Np are much changed by spin–orbit coupling and by correlation, which are left out, so their figures are only a rough guide.", "Densities of states are of both spins, and are converged to about 5%, except beside narrow peaks and in dips. Those at the Fermi level are averaged over about 0.1 eV, so beside a steep edge they take in its tail.", "The rest of the states lies in shells that aren't named, such as most elements' outer s, or in no orbital, as between the atoms. Most metals' empty p shells aren't projected on, so their neighbours' counts and shares take in part of that weight.", "The d shell of Np is wide enough to take in part of the neighbours' states, so its weight in the filled states and at the Fermi level can be too high.", "These states are calculated without spin–orbit coupling, which would split Sn 5p.", "The remaining notes are on the crystal's structure and ground state.", "A partly filled 5f shell has several states in r²SCAN, and a calculation can end in one that is up to 0.1 eV per atom above the lowest, with another gap and another ranking of the magnetic orders.", "The ground state's moments on neptunium are the spins alone, without the orbital moments that spin–orbit coupling brings. The real moments on neptunium, and their order, may be quite different, or they may vanish.", "r²SCAN puts the filled 5f levels of neptunium too high and the empty ones too low, which can close a gap.", "r²SCAN+rVV10 can give a metal moments that are too large, or that the real one lacks, and can choose the wrong order."], "caution": "Some of these results are doubtful; see the notes after them.", "structure": {"cell": {"a": 8.136, "b": 11.488, "c": 4.061}, "sites": [["Np", "2a", 0, 0, 0], ["Sn", "4f", 0.25, 0.25, 0.5], ["S", "4h", 0.2222, 0, 0.5], ["S", "4i", 0, 0.2352, 0]], "relaxed_in": "r²SCAN+rVV10", "starting_structure": "a calculated one from the Alexandria database"}, "values": {"filled_shells": {"Np 6d": {"electrons_per_atom": 2.3, "centre_eV": null, "lower_mark_eV": null, "upper_mark_eV": -1.8}, "Np 5f": {"electrons_per_atom": 3.9, "centre_eV": -1.69, "lower_mark_eV": -2.9, "upper_mark_eV": -1.1}, "Sn 5s": {"electrons_per_atom": 1.9, "centre_eV": -5.74, "lower_mark_eV": -9.4, "upper_mark_eV": -0.9}, "Sn 5p": {"electrons_per_atom": 1.6, "centre_eV": null, "lower_mark_eV": null, "upper_mark_eV": -2.0}, "S 3p": {"electrons_per_atom": 4.5, "centre_eV": -3.3, "lower_mark_eV": -5.6, "upper_mark_eV": -1.8}}, "states_at_the_fermi_level_per_eV_per_atom": 0.078, "mean_states_per_eV_per_atom_in_ranges_from_the_fermi_level": {"−1.5 to 0 eV": 0.41, "−0.3 to 0 eV": 0.036, "0 to 0.3 eV": 0.35, "0 to 1.5 eV": 0.69}, "shares_at_the_fermi_level_percent": {"Np 5f": 80, "S 3p": 7, "Sn 5p": 6, "Np 6d": 3, "Sn 5s": 2, "the rest": 2}, "states_at_the_fermi_level_per_eV_per_atom_of_its_element": {"Np 6d": 0.018, "Np 5f": 0.44, "Sn 5s": 0.006, "Sn 5p": 0.015, "S 3p": 0.01}}, "ground_state": {"method": "r²SCAN+rVV10", "program": "our DFT code", "energy_above_hull_meV_per_atom": 112, "magnetic_order": "antiferromagnetic", "kind_of_order_is_decided_in_this_method": false}, "notes_on_the_results": {"notes": ["Part of Np 6d lies far down, among the s bands, which pull its lower mark down to −13.2 eV, and can pull its centre too, which comes out at −5.42 eV, so neither is given as a value.", "Part of Sn 5p lies far down, among the s bands, which pull its lower mark down to −13.1 eV, and can pull its centre too, which comes out at −5.08 eV, so neither is given as a value.", "Averaged over about 0.1 eV, the curve that gives the ranges' means has 0.180 at its own Fermi level, so the figures at the Fermi level depend much on how the states are smeared and sampled.", "Within 1.5 eV of the Fermi level the density of states, per eV and atom and averaged over about 0.1 eV, is highest (1.12) at the lower end of that range. Within 1.5 eV of the Fermi level it is lowest (0.036) at −0.15 eV.", "The remaining notes are on the crystal's structure and ground state.", "The ground state's bands, in r²SCAN+rVV10, touch or overlap only slightly, and that functional can close a real gap.", "Its orders lie further apart than couplings of spins could put them, mostly by their fillings of the 5f orbitals, so the order is in doubt."]}, "run_times": {"this_property": ["Our DFT code, r²SCAN+rVV10 single point with density of states (14 atoms, 135 k-points, 800-point k-mesh for the density of states, spin-polarised): 2.2 min on 16 vCPUs (Intel Xeon)."]}}